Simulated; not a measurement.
{"formula": "Cu6IO8Br", "space_group": "Fm-3m", "property": "electric field gradients and quadrupole couplings", "method": {"name": "r²SCAN", "program": "dft", "known_error": "In our tests on 74 crystals, none a known magnet or with a U, 83 quadrupole couplings lay typically 10% from the measured ones, but small ones can be far off, and in four salts with nearly degenerate d orbitals Fe's Mössbauer splittings were mostly 1.6 to 3 times too large."}, "notes": ["The gradients are for atoms at rest. Vzz is the tensor's principal value of largest size. A coupling is the size of eQVzz/h, for the isotope's tabulated quadrupole moment Q (Stone, IAEA, INDC(NDS)-0833, 2021).", "Spin–orbit coupling is left out, which can move the gradients at and beside I. In our tests it moved some heavy elements' by next to nothing, and Bi's in Bi₂Se₃ by over half.", "The gradients are those of the magnetic state, whose order, uneven filling of the orbitals or slight distortion can give a site a gradient or an asymmetry that the structure's symmetry forbids. Where it makes a site's atoms differ, the largest is given. An NQR line leaves out the hyperfine field of that order, which would split it.", "The remaining notes are on the crystal's structure and ground state.", "r²SCAN can choose the wrong magnetic order, or give one to a crystal that really has none."], "caution": "The crystal's structure or ground state is in some doubt; see the notes after the results.", "values": {"sites": {"Cu": {"Vzz_1e21_V_per_m2": -6.19, "asymmetry": 0.18, "isotope": "63Cu", "quadrupole_coupling_size_MHz": 32.9, "highest_NQR_line_MHz": 16.6}, "I": {"Vzz_1e21_V_per_m2": -0.54, "asymmetry": 0.0, "isotope": "127I", "quadrupole_coupling_size_MHz": 9.05, "highest_NQR_line_MHz": 2.72}, "Br": {"Vzz_1e21_V_per_m2": -0.21, "asymmetry": 0.0, "isotope": "79Br", "quadrupole_coupling_size_MHz": 1.54, "highest_NQR_line_MHz": 0.771}, "O": {"Vzz_1e21_V_per_m2": -0.99, "asymmetry": 0.67, "isotope": "17O", "quadrupole_coupling_size_MHz": 0.614, "highest_NQR_line_MHz": 0.171}}}, "structure": {"cell": {"a": 9.248}, "sites": [["Cu", "24d", 0, 0.25, 0.25], ["I", "4a", 0, 0, 0], ["Br", "4b", 0.5, 0.5, 0.5], ["O", "32f", 0.141, 0.141, 0.141]], "relaxed_in": "r²SCAN", "starting_structure": "a calculated one, made by putting other elements into a structure from the Materials Project or the Crystallography Open Database and relaxing it with the learned potential PET-OMat"}, "ground_state": {"method": "r²SCAN", "program": "dft", "energy_above_hull_meV_per_atom": 6, "magnetic_order": "antiferromagnetic"}, "notes_on_the_results": {"notes": ["By Löwdin's projections, Cu's d orbitals hold 9.31 electrons, and dxy + dx²−y² − (dxz + dyz)/2 − dz² is −0.55, with z along the axis of Vzz. These counts move charge from anions to cations, so they compare only between sites with like neighbours, and to about 0.03 electron. A positive imbalance makes Vzz more positive, but uneven p orbitals, which aren't counted, often outweigh it.", "The remaining notes are on the crystal's structure and ground state.", "In its magnetic order, a distortion shifts atoms by up to 0.06 Å, which is averaged out in the structure that is given.", "Without a U, the gap in r²SCAN of a compound with moments on an open d shell can be several times too narrow."]}, "run_times": {"this_property": ["r²SCAN single point with electric field gradients (32 atoms, 216 k-points, spin-polarised): 1.9 min on 16 vCPUs (Intel Xeon).", "r²SCAN single point (32 atoms, 216 k-points, spin-polarised): 2.3 min on 16 vCPUs (Intel Xeon).", "Together these used 66 vCPU-minutes."]}}